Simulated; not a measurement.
{"property": "capture of carriers at a defect's level", "host": "zinc-blende GaAs", "formula": "GaAs", "space_group": "F-43m", "defect": "S on a site of As next to S on a site of As", "symbol": "S_As–S_As", "level": "(+1/0)", "series": ["Capture at the levels of S_As–S_As in zinc-blende GaAs", "Capture at the (+1/0) level of S_As in zinc-blende GaAs, alone and with a neighbouring defect"], "method": "Every value is calculated by DFT, and not measured, in our plane-wave PAW DFT code. Each is under its method's name: the screened hybrid HSE06; DD-r²SCAN, which is r²SCAN with a share of 1/ε∞ = 0.086 of unscreened exact exchange; the middle-range hybrid HISS; or plain r²SCAN, whose gap is too narrow. The cell has 216 sites, on r²SCAN's lattice, with one mean-value k-point and smooth cutoffs centred on 300 eV (HSE06 and HISS) and 360 eV (DD-r²SCAN and r²SCAN). The defect's runs and the band edges take large frozen cores for As. Each charge's start came from a search of many sites, shapes and spins in r²SCAN and HSE06, on an earlier build. HSE06 relaxed those starts. To find two states that a downhill path joins, one charge's structure is then given the other charge and relaxed. Each method relaxed both states at those spins, and followed each along the line through the minima, with closed shells kept unpolarised. Lower electronic states were searched for at both minima's structures, and not at the other points. The points take a looser SCF tolerance than the default, which moved a test's energy by under 0.2 meV. Where the carrier leaves its orbital on the defect, the difference of the two curves is extended as a straight line. Levels have Kumagai and Oba's correction (Phys. Rev. B 89, 195205), and count from that method's own band edges. The ions beyond the cell are added, as a second vibration that a point charge displaces, to the relaxation energies, Huang–Rhys factors, light, barriers and cross-sections. Cross-sections follow Alkauskas, Yan and Van de Walle (Phys. Rev. B 90, 075202), on each method's anharmonic curves. All take HSE06's electron–phonon coupling with the bands within 26 meV of the edge, uncorrected for the cell's charge, and a point charge's Sommerfeld factor at HSE06's harmonic mean mass. That analysis is by our own code. There is no spin–orbit coupling, dispersion term, vibrational entropy or narrowing of the gap by vibrations.", "lab_check": {"result": "This kind missed most of the marks that were set before it was compared with measurements. Only its levels passed. The figures are HSE06's, mostly for Si, Ge and GaN, and no gate oxide or silicon nitride was checked.", "levels": "Passed in HSE06 and DD-r²SCAN, and missed in the other two. 55 of 57 were found, and missed by 0.13 eV on average (10% of the gap), and by up to 0.67. DD-r²SCAN's missed by 0.13, HISS's by 0.18 and r²SCAN's by 0.28. Differences within a host missed by 0.14 eV, which is 90% of their mean size, though those over 0.2 eV had the right sign in 93% of pairs. The only three in oxides (Ga₂O₃ and ZnO) were all about 0.4 eV too shallow (34 to 71% of their depth). HSE06's gaps of GaN and AlN are 8% too narrow, and the other hybrids' 5 to 16% too wide. Oxides' gaps may be further off.", "relaxation_energies": "Missed. 20 were too large by 0.17 eV on average (53% of the measured mean), as an offset and not a factor, and the other hybrids' were larger still. In GaN about 0.07 eV of that comes from how the measured ones are defined. Changes within a host were good to 28%, and those over 0.1 eV had the right sign in 96% of pairs. Ten phonon energies were 37% too low, largely as they leave out the ions beyond the cell.", "light": "Missed. All 16 energies were too low, by 0.45 eV on average (17%; DD-r²SCAN's missed by 12% and HISS's by 11%) and by up to 1.3 in ZnO, though changes over 0.2 eV within a host all had the right sign. Ten widths in GaN were within 11% on average, but their order was unreliable.", "cross_sections": "Missed badly. 30 of 44 got a value. The 16 that release under three times their relaxation energy were off by a median factor of 10, and by up to 10⁵. The other 14 were off by a median factor of about 6,000, and by up to 10¹⁰ or more, nearly all too low, as were all 7 at attractive centres.", "barriers": "Missed. The cross-sections' own had a value for only 11, which missed by 0.02 eV on average, or as much as their size. Of the 16 classical barriers on the curves, 8 were under 0.1 eV, and the rest were 0.12 to 2.3 eV. So a high barrier or a small cross-section here doesn't show that the real capture is slow."}, "known_error": "A random sample, of 69 levels of 25 defects, was repeated in HSE06 in a cell about twice as large, at one k-point. In gaps over 2 eV the levels moved by 0.3% of the gap on average, the relaxation energies by 1.5% of their mean and the barriers by 5% of theirs. In narrower gaps those were 1.3%, 7% and 27%, the last mostly in a few cases. Cross-sections typically moved under twofold, but at worst by over 10⁵ (in Ge). By the later, fuller set of those repeats, about one in nine distances between the minima, and one in seven Huang–Rhys factors, moved by 10% or more. Searching 26 crossings in all coordinates changed their barriers by about 20% of their mean, and lowered 5 by over 0.1 eV. In a small cell, VASP's HSE06 repeated 172 sums of the two relaxation energies to 0.3% of their mean in the wider gaps, and to 0.5% in the narrower. In one more it ended in another electronic state, and was 55% higher. A barrier that rests on an extended curve is rough. Searching 61 defects again, with three times the random moves, found a lower state at 7 of their 183 stable charges (4%).", "definitions": "Q is the mass-weighted distance along the straight line from the higher charge's minimum (x = 0) to the lower's (x = 1). A charge's relaxation energy is its energy at the other's structure above its own minimum. Its phonon energy is from the cell's curvature along Q about that minimum, and its Huang–Rhys factor counts the phonons in its relaxation. A barrier on the curves is the least classical energy at which the two states meet, with the carrier at its band's edge. Tunnelling or a crossing off the line can make a real activation energy far lower, and a repulsive centre's field adds to it. Marcus's is (released − λ)²/4λ, for the mean relaxation energy λ, where the two are within twofold. A capture is inverted if it releases more than the final charge's relaxation energy. Light's energies are vertical ones, between the level and that band's edge. They're given where they lie in the gap and both charges keep the carrier on the defect, and don't show that it glows. A width is at half height, for a Gaussian. It takes one vibration along the line for all those in the cell, and so is narrower than they would give wherever soft and stiff ones both take part. A cross-section is for direct capture by many phonons alone, into one final structure, and is the coefficient over √(3kT/m), with the density-of-states mass. It leaves out capture through excited or hydrogen-like states, other vibrations, Auger capture and light, so a real one can be far larger. The carrier is taken to be in its band, though many oxides trap holes by themselves. A host's atom between the sites, with an empty site beside it, has sometimes just swung aside by about 1 Å, with its bonds whole. A small v is a vacancy.", "notes_with_values_in_HSE06_unless_they_name_another_method": ["Some of these results are doubtful; see the notes after them."], "band_gap_eV": {"HSE06": 1.35, "DD-r²SCAN": 1.35, "HISS": 1.72, "r²SCAN": 0.96}, "level_above_valence_band_eV": {"HSE06": 0.65, "DD-r²SCAN": 0.65, "HISS": 0.82, "r²SCAN": 0.44}, "distance_between_the_minima_u½Å": {"HSE06": 10.33, "DD-r²SCAN": 10.19, "HISS": 10.23, "r²SCAN": 10.18}, "longest_move_of_an_atom_Å": {"HSE06": 1.08, "DD-r²SCAN": 1.04, "HISS": 1.05, "r²SCAN": 1.04}, "part_of_each_relaxation_energy_from_ions_beyond_the_cell_eV": 0.01, "states": [{"charge": 1, "net_spin_μB": 1, "structure_in_HSE06": "One Ga lies between the sites, with 2 As at 2.43 Å and 1 S at 2.44 Å. One S lies on a 4-fold site of As, with 4 Ga at 2.43 to 2.49 Å. One S lies on a 4-fold site of As, with 3 Ga at 2.38 to 2.39 Å. A 4-fold site of Ga is empty, 1.04 Å from the Ga, 2.62 Å from the S and 2.51 Å from the S.", "relaxation_is_a_rough_one_from_an_extended_curve_in": "HSE06, DD-r²SCAN and r²SCAN", "relaxation_energy_eV": {"HSE06": 0.85, "DD-r²SCAN": 0.81, "HISS": 0.92, "r²SCAN": 0.77}, "phonon_energy_meV": {"HSE06": 17, "DD-r²SCAN": 16, "HISS": 16, "r²SCAN": 16}, "Huang_Rhys_factor": {"HSE06": 51.0, "DD-r²SCAN": 50.0, "HISS": 55.0, "r²SCAN": 48.0}}, {"charge": 0, "net_spin_μB": 0, "structure_in_HSE06": "One Ga lies between the sites, with 1 S at 2.32 Å, 1 Ga at 2.50 Å and 2 As at 2.52 Å. One S lies between the sites, with 3 Ga at 2.32 to 2.34 Å. One S lies on a 4-fold site of As, with 3 Ga at 2.35 to 2.37 Å. A 4-fold site of As is empty, 1.81 Å from the Ga, 1.07 Å from the S and 4.13 Å from the S. A 4-fold site of Ga is empty, 1.31 Å from the Ga, 2.38 Å from the S and 2.60 Å from the S. The two empty sites are 2.45 Å apart.", "relaxation_energy_eV": {"HSE06": 0.81, "DD-r²SCAN": 0.84, "HISS": 0.94, "r²SCAN": 0.77}, "phonon_energy_meV": {"HSE06": 17, "DD-r²SCAN": 17, "HISS": 18, "r²SCAN": 17}, "Huang_Rhys_factor": {"HSE06": 47.0, "DD-r²SCAN": 49.0, "HISS": 53.0, "r²SCAN": 45.0}}], "electron_capture": {"reaction": "S_As–S_As(+1) + e⁻ → S_As–S_As(0)", "centre": "attractive", "energy_released_eV": {"HSE06": 0.69, "DD-r²SCAN": 0.7, "HISS": 0.9, "r²SCAN": 0.52}, "barrier_on_the_curves_eV": {"HSE06": 0.05, "DD-r²SCAN": 0.05, "HISS": 0.01, "r²SCAN": 0.13}, "Marcus's_barrier_eV": {"HSE06": 0.01, "DD-r²SCAN": 0.0, "HISS": 0.0, "r²SCAN": 0.02}, "no_cross_section": "No usable electron–phonon coupling was obtained."}, "hole_capture": {"reaction": "S_As–S_As(0) + h⁺ → S_As–S_As(+1)", "centre": "neutral", "energy_released_eV": {"HSE06": 0.65, "DD-r²SCAN": 0.65, "HISS": 0.82, "r²SCAN": 0.44}, "barrier_rests_on_an_extended_curve_in": "DD-r²SCAN and r²SCAN", "barrier_on_the_curves_eV": {"HSE06": 0.03, "DD-r²SCAN": 0.02, "HISS": 0.01, "r²SCAN": 0.09}, "Marcus's_barrier_eV": {"HSE06": 0.01, "DD-r²SCAN": 0.01, "HISS": 0.0, "r²SCAN": 0.04}, "no_cross_section": "No usable electron–phonon coupling was obtained."}, "agreement_between_methods": {"the_level_lies": {"in the gap's lower half": "HSE06, DD-r²SCAN, HISS and r²SCAN"}, "the_lower_barrier_on_the_curves_is": {"neither, within 0.05 eV or both too high": "HSE06, DD-r²SCAN, HISS and r²SCAN"}, "the_electron's_capture_is": {"not inverted": "HSE06, DD-r²SCAN, HISS and r²SCAN"}, "the_hole's_capture_is": {"not inverted": "HSE06, DD-r²SCAN, HISS and r²SCAN"}, "range_of_λ_among_the_hybrids_as_percent_of_its_mean": 12}, "atoms_in_HSE06": {"orbital_that_takes_the_carrier": "By Löwdin's projections at x = 0.44 and one k-point, which can make like atoms differ, it has 26% on Ga1 (mostly p), 13% on Ga7 (mostly p) and 12% on S2 (mostly p), and 10% on the half of the atoms that is furthest from the defect.", "bonds_and_near_distances_that_change_most_Å_from_+1_to_0": ["S2–Ga7 2.488 → 3.559", "Ga1–Ga7 3.178 → 2.501", "Ga1–S2 2.442 → 2.318", "As5–Ga7 2.459 → 2.574", "Ga6–S2 2.435 → 2.337", "Ga5–S2 2.435 → 2.337"], "columns": "atom | place at x = 0, in Å from the defect's middle | move to x = 1, in Å | moments at x = 0 and 1, in μB | Bader charges likewise", "nearest_atoms": ["Ga1 | 1.17 0.46 -0.46 | -0.32 0.28 -0.28 | 0.29 0.00 | 0.70 0.70", "S1 | -0.83 -1.61 1.61 | -0.05 -0.06 0.06 | 0.00 0.00 | -0.97 -0.95", "S2 | -0.94 1.32 -1.32 | -0.52 -0.67 0.67 | 0.08 0.00 | -0.99 -0.99", "Ga2 | -2.20 -0.24 2.99 | -0.03 0.00 0.01 | 0.00 0.00 | 0.93 0.94", "Ga3 | -2.20 -2.99 0.24 | -0.03 -0.01 0.00 | 0.00 0.00 | 0.93 0.94", "Ga4 | 0.55 -2.99 2.99 | -0.04 -0.02 0.02 | 0.00 0.00 | 0.93 0.94", "As1 | 2.05 1.30 1.64 | -0.08 0.00 -0.20 | 0.08 0.00 | -0.80 -0.81", "As2 | 2.05 -1.64 -1.30 | -0.08 0.20 0.00 | 0.08 0.00 | -0.80 -0.81", "Ga5 | -2.28 2.70 0.17 | -0.06 -0.07 0.06 | 0.02 0.00 | 0.90 0.93", "Ga6 | -2.28 -0.17 -2.70 | -0.06 -0.06 0.07 | 0.02 0.00 | 0.90 0.93", "Ga7 | 0.65 2.67 -2.67 | 0.30 -0.17 0.17 | 0.04 0.00 | 0.88 0.60", "As3 | 2.03 4.08 -1.22 | 0.14 0.12 -0.03 | 0.02 0.00 | -0.80 -0.82", "As4 | 2.03 1.22 -4.08 | 0.14 0.03 -0.12 | 0.02 0.00 | -0.80 -0.82", "As5 | -0.81 4.08 -4.08 | 0.12 -0.16 0.16 | 0.01 0.00 | -0.81 -0.79"]}, "curves_in_HSE06": {"columns": "x | Q in u½Å | the cell's energy in eV above its own minimum, of S_As–S_As(+1) | of S_As–S_As(0). Brackets mark a point that the curve leaves out, as one charge's electrons are changing their state there or before it, and a dash one that wasn't obtained.", "points": ["-0.59 | -6.10 | 2.686 | (3.683)", "-0.48 | -4.92 | 1.465 | 2.467", "-0.35 | -3.57 | 0.643 | 1.622", "-0.23 | -2.39 | 0.249 | 1.185", "0.00 | 0.00 | 0.000 | 0.799", "0.11 | 1.15 | 0.035 | 0.742", "0.22 | 2.29 | 0.116 | 0.706", "0.33 | 3.44 | 0.209 | 0.652", "0.44 | 4.59 | 0.296 | 0.561", "0.56 | 5.74 | 0.373 | 0.433", "0.67 | 6.88 | 0.452 | 0.287", "0.78 | 8.03 | 0.545 | 0.147", "0.89 | 9.18 | 0.665 | 0.041", "1.00 | 10.33 | (0.793) | 0.000", "1.21 | 12.49 | (1.018) | 0.193", "1.36 | 14.06 | (1.451) | 0.625", "1.53 | 15.76 | – | 1.412", "1.70 | 17.53 | – | 2.598"]}, "host_crystal": {"primitive_cell_Å": ["2.8340 -2.8341 0.0000", "-2.8340 0.0000 -2.8340", "2.8340 2.8341 0.0000"], "supercell_matrix": [[3, 6, 3], [3, 0, 3], [3, 0, -3]], "nearest_image_Å": 17, "means_over_directions_in_r²SCAN": {"optical_permittivity": 11.67, "static_permittivity": 13.6, "mean_longitudinal_optical_phonon_meV": 36}, "masses_of_one_band_and_valley_in_HSE06": {"electron": {"density_of_states": 0.061, "harmonic_mean": 0.061}, "hole": {"density_of_states": 0.58, "harmonic_mean": 0.13}}}, "notes_on_the_results": {"notes_with_values_in_HSE06_unless_they_name_another_method": ["S_As–S_As(+1) is never the lowest charge (a negative U), by at least 0.48 eV: +2 and 0 are equal at 1.14 eV from the valence band's edge.", "In S_As–S_As(0), S has left its site.", "In the search for starts this pair at +1 lay above its separated parts at every Fermi level, so there it isn't bound, and would last only while they can't move.", "In HSE06, DD-r²SCAN, HISS and r²SCAN an atom moves by over 0.6 Å, so one straight vibration describes the change only roughly.", "In this host bonds that should be equal can come out slightly unequal. "]}, "run_times": ["HSE06 relaxation and search for lower electronic states in our DFT code, 3 runs (216 atoms): 27 to 52 s each on one H100.", "HSE06 in our DFT code: both charges' relaxations, the points of both curves, and the searches for lower electronic states (216 atoms): 323 s on one H100.", "HSE06 relaxation of the perfect supercell, and band edges in the primitive cell, in our DFT code (216 atoms): 13 s on one H200.", "HSE06 electron–phonon couplings with the band edges in our DFT code (216 atoms): 124 s on one H100.", "DD-r²SCAN in our DFT code: both charges' relaxations, the points of both curves, and the searches for lower electronic states (216 atoms): 490 s on one H100.", "DD-r²SCAN relaxation of the perfect supercell, and band edges in the primitive cell, in our DFT code (216 atoms): 17 s on one H100.", "HISS in our DFT code: both charges' relaxations, the points of both curves, and the searches for lower electronic states (216 atoms): 343 s on one H100.", "HISS relaxation of the perfect supercell, and band edges in the primitive cell, in our DFT code (216 atoms): 24 s on one H100.", "r²SCAN in our DFT code: both charges' relaxations, the points of both curves, and the searches for lower electronic states (216 atoms): 2,875 s on 32 vCPUs (Intel Xeon 6975P-C).", "r²SCAN relaxation of the perfect supercell, and band edges in the primitive cell, in our DFT code (216 atoms): 34 s on 32 vCPUs (AMD EPYC)."]}